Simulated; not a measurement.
{"title": "Selective deposition: MoCl₅ [molybdenum pentachloride] on a layer of the inhibitor imidazole on bare TiN(100)", "layer": {"each_molecule_binds_by": "imidazole → C₃H₃N₂* + ½ H₂", "molecules_in_the_full_cell": 7, "molecules_per_nm2": 3.9, "note": "The layer is taken as given here, whether or not it would form and last at a process's temperature."}, "notation": "A star marks what is bound to the surface, and an inhibitor's group is written as its formula in square brackets.", "series": [{"series": "Selective deposition: MoCl₅ [molybdenum pentachloride] on a layer of imidazole on each surface", "what_changes": "the surface"}, {"series": "Selective deposition: each precursor on a layer of imidazole on bare TiN(100)", "what_changes": "the precursor"}, {"series": "Selective deposition: MoCl₅ [molybdenum pentachloride] on a layer of each inhibitor on bare TiN(100)", "what_changes": "the inhibitor"}], "method": {"slab": "The slab was cut from the bulk crystal, with 4 atomic layers. The lowest 2 are held at the bulk's places. Its pattern was then repeated in a wider cell. Learned potentials proposed the layer's packing. For this record DFT relaxed all but the 80 held atoms of the slab's 216 (Ti₈₀C₂₁H₂₁N₉₄), in a periodic cell of 13.36 by 13.36 Å at 90° (1.78 nm²) that is 27.5 Å high. Those atoms and that height are the full layer's.", "dft": "Plane-wave PAW DFT, with a cutoff of 510 eV (around which the plane waves fade out), a 2×2 mesh of k-points shifted from Γ by 0.5 and 0.5 of a step, Gaussian smearing of 0.2 eV and a dipole correction. Each gas is one molecule in a box, at the same cutoff. Structures were converged on r²SCAN+rVV10's own forces, to 0.05 eV/Å, or at worst 0.1, unless a doubt says otherwise, by our optimiser, in which a learned potential only chooses the next point. Each energy is then a single point with a search for lower electronic states, magnetic ones included. The values in optB88-vdW and rev-vdW-DF2 are such single points on r²SCAN+rVV10's structures, and not those methods' own minima or saddles. The values on a finer k-mesh are single points on the same structures.", "search": "The structures were proposed by the potential PET-MAD (PET-MAD-S 1.6, learned from r²SCAN without spin), with D3(BJ) added. For binding, the whole precursor was dropped on the layer from up to 24 starts, and the lowest were briefly annealed with the layer. A reaction's own start counts as bound too, unless the potential's way in to it has a hump that would hinder it. A lower start behind such a hump is noted, or listed as a reaction if it binds by over 1.8 eV. Each search's energies count from the lowest, in DFT, of a few forms of the layer alone, among them any lower one that it had itself made. These reactions were searched, unless a note says otherwise: the sort that is fastest on the clean face and up to two others, at the roomiest places that the layer leaves, and the likeliest of a few sorts of attack on the inhibitor. For each, the precursor was lowered into the layer from up to 24 starts, held with its bonds half made, and annealed. The lowest structures were climbed to saddles, or scanned along those bonds. Where the top was low, the precursor was also drawn back out by stages, to look for a higher point on its way in. DFT then converged the best path's top and its products, but didn't follow the path between them. A saddle has a negative curvature in DFT along the reacting bonds, and may have soft unstable motions besides. Where none was reached, the top is a structure that springs held, without the springs' energy, which can lie above or below the true saddle. Where the way in has a top too, the values are for the one whose free energy at 500 K is estimated to be higher, and each rate takes whichever is higher by its own method and temperature. A second learned potential also annealed some of the best structures, and its structure is used where DFT found that clearly lower. A lower pose or path, or another reaction altogether, may exist.", "warnings": "The optimiser's points go through the program's interface for dynamics, which can warn of a trajectory's energy whenever the search jumps to an unrelated structure. A real change of electronic state at a given structure shows against its single point, and is then listed as a doubt.", "states": "All of these are r²SCAN+rVV10's, unless a key names another method. An atom's number is its place in the cell, and a bonded neighbour is any atom within about 1.3 times the sum of the covalent radii, which at a saddle can be a mere contact. Energies count from the surface before the step, with any arriving gas far away. Atoms' moments are Hirshfeld's. The dipole is the whole cell's, and is positive where its positive end is on top. The room above a site is the mean distance to the inhibitors' nearest heavy atom from points 1.5, 3 and 4.5 Å above it, each counted up to 6 Å. Positions are those of the precursor and the atoms that hold it, with the vacuum along +z.", "rates": "Rates are by transition-state theory, from each named method's energies on r²SCAN+rVV10's structures, with a value for each temperature. The spread is the range of the methods' logarithms. rev-vdW-DF2 and optB88-vdW are close kin, so their agreement shows little. Gases are ideal, with their translation, rigid rotation, symmetry number and spin. Vibrations from the clean face are r²SCAN+rVV10's harmonic ones for the same sort of state without the inhibitor, so they leave out any entropy that crowding takes. Estimated vibrations come from a rule of ours, which turns a gas's rigid motions into soft vibrations and is fitted to calculated ones, so their prefactors are only typical ones. On 919 calculated states, most of them outside that fit, it misses the free energy's thermal part by 12% on average (about 13-fold in a rate at 280 °C), and by far more with bulky ligands, so it's shifted to match a like calculated state where there is one. Every site is taken to cover 0.2 nm², to match the calculated one, to ignore its neighbours and to trap each molecule that strikes it while it's empty. Desorption follows from that by detailed balance. “At once” marks a constant over kT/h, about 10¹³ s⁻¹, where this theory fails and no spread is given. A reaction's rate is how fast an unreacted site is converted for good, if that were its only reaction. A product can fall back until its by-product leaves, or until a further step uses it up, which is assumed to take a second. Only the time that a site spends unreacted is counted, so a rate can exceed that step's. The rate includes the wait for a molecule, so it can't exceed the collisions, and methods that all reach that limit may still differ on the barrier. Tunnelling, other conformers and a weakly bound molecule's free gliding are left out, so the spread isn't the whole error. These are single steps on an ideal face, and not rates of growth."}, "known_errors": ["This method's transition states missed our check against measurements: r²SCAN+rVV10 put 18 of 19, mostly of small molecules on silicon and metals, lower against the gas than experiments do, and was off by 0.38 eV on average (76% of their mean size, or 3.7 decades in a rate at 250 °C), and rev-vdW-DF2 by 0.30 eV (59%). A second check judged r²SCAN+rVV10's mean errors by pass marks that we fixed beforehand. Its measurements are mostly of small molecules, and its desorptions mostly of weakly bound ones, near 200 K. The 55 free-energy barriers to desorption from metals were 22% off, mostly too high, which passes, but is no better than guessing one value for all (rev-vdW-DF2 was 30% off, mostly too low, and misses). Without Au and Ag r²SCAN+rVV10's error is 32%, which would miss. The 31 on bare oxides and graphite were 18% off, which passes (rev-vdW-DF2 was 29% off, and misses). The 20 prefactors of desorption were 1.5 decades off, mostly too high, which only just passes, but is no better than guessing one value for all. The 16 free-energy barriers to a first reaction on metals were 26% off, mostly too low, which misses (rev-vdW-DF2 was 26% off, mostly too low, and misses). The 14 free-energy barriers to a layer's decomposition on metals were 51% off, mostly too high, which misses, and is no better than guessing one value for all (rev-vdW-DF2 was 50% off, and misses). The worst was four times too high, in a perfect layer that left its fragments no free site, and 3 more layers gave no value. The 10 chances that a precursor reacts at a collision were 4.2 decades off, too high in 8, which misses, and is no better than guessing one value for all (rev-vdW-DF2 was 4.0 decades off, too high in 8, and misses). About half of those references are our estimates from the dose that saturates a face, whereas the calculation is for its best site. The 12 chances that H₂ or CH₄ reacts at a collision with a metal were 1.6 decades off, too high in 12, which passes (rev-vdW-DF2 was 1.0 decades off, too high in 10, and passes). The 43 full layers' densities were 27% off, which misses. On metals the outcome was right for 42 of 43 molecules that react on heating, and 18 of 27 that leave whole, which misses. Another 5 of its slowest cases hadn't ended. No rate was checked for a precursor of Mo, Ru or Hf, on a native oxide, or for any precursor on a layer.", "The layer is one packing in a small periodic cell, on an ideal slab, and a missing molecule repeats in every cell. A real layer has a range of gaps, and boundaries and dirt, and can spread aside to make room. A co-reactant can also change it, as by hydrolysing a silane's remaining ligands. So these numbers don't say whether a real film grows. No barrier in a layer has been checked against a measurement.", "Forty cases on layers were searched again, from another seed and with twice the effort. In r²SCAN+rVV10, 76 bound states moved by 0.06 eV on average (5% of the binding), and three were lower by 0.2 to 0.9 eV. 126 reactions' tops moved by 0.15 eV (13% of their mean distance from the gas's level): 12 were lower by 0.2 to 1.3 eV, and 14 higher by 0.2 to 1.0. So the fastest rate at 250 °C moved over a hundredfold on 17 of 75 faces. Both searches share their potentials and their rules for sites, and can miss the same path.", "Outside the rates, energies are electronic ones, extrapolated to no smearing, with no zero-point, thermal or entropy terms and no spin–orbit coupling. They hold for this slab and coverage, and the slab's size wasn't varied for this case.", "These are calculated steps on ideal slabs, and no forecast of whether or where a film grows, even where the methods agree. A rule that we built on such steps called 22 of 50 published cases of selective deposition rightly (44%), where always saying “no selectivity” gets 25."], "on_the_full_layer": {"the_layer_alone": {"room_above_the_roomiest_site_Å": 2.7, "work_function_eV": 5.37, "dipole_e_Å": -2.84}, "binding": {"notes_on_the_results": {"doubts": ["No sound bound state of the whole precursor was found, but a pose reacted as DFT relaxed it."]}}, "reactions": [{"sort": "scission of its Mo–Cl bond", "equation": "MoCl₅ → MoCl₄* + Cl*"}, {"sort": "the reaction of a pose as DFT relaxed it", "equation": "MoCl₅ → its products* (Mo–Cl parted)", "outcome": "A pose that the learned potential had reached from the gas, with springs keeping the precursor whole, reacted as DFT relaxed it. No barrier before that pose was searched for.", "values": [{"quantity": "reaction energy with all the products on the surface, from the layer and the gas apart", "eV": {"r²SCAN+rVV10": -2.34, "optB88-vdW": -2.23, "rev-vdW-DF2": -1.98, "r²SCAN+rVV10 on a finer k-mesh": -2.34}, "agreement": "The slab's 3 methods with dispersion agree on the sign, and span 0.36 eV, or 15% of r²SCAN+rVV10's value."}], "states": [{"state": "the products on the surface", "energy_eV": -2.34, "height_of_its_Mo_above_the_undisturbed_layer's_highest_heavy_atom_Å": 1.5, "bonded_neighbours_Å": {"Mo217": "N163 2.05, Cl219 2.23, Cl222 2.24, Cl218 2.33, Cl221 2.36"}, "bader_charges_e": {"Mo217": 2.0}, "moments_muB": {"cell": 1.64, "Mo217": 1.31}, "work_function_eV": 5.84, "dipole_e_Å": -3.31}], "positions_Å": {"the products on the surface": "Ti135 3.99 5.37 12.50; N163 4.97 3.21 16.65; Mo217 3.71 3.74 18.18; Cl218 5.03 5.65 18.42; Cl219 4.16 3.03 20.25; Cl220 3.80 5.60 14.76; Cl221 2.56 1.73 17.71; Cl222 1.86 4.95 17.82"}}], "not_searched": ["No further reaction was searched, since in the learned potential the precursor reacts freely with the face itself."], "rates": {"celsius": [250, 400, 550], "gas_pressure_Pa": 10, "log10_collisions_with_a_site_per_second": [4.1, 4.1, 4.0], "reactions": [{"equation": "MoCl₅ → MoCl₄* + Cl*"}, {"equation": "MoCl₅ → its products* (Mo–Cl parted)", "note": "No barrier was found on the path to its product. By r²SCAN+rVV10 at 400 °C its product mostly falls back, so its rate rests on the assumed further step, and would be higher if that is quicker.", "vibrations": "estimated", "log10_rate_of_first_reaching_its_product_per_site_per_second": {"r²SCAN+rVV10": [4.1, 4.1, 4.0], "rev-vdW-DF2": [4.1, 4.1, 4.0], "optB88-vdW": [4.1, 4.1, 4.0], "spread": [0.0, 0.0, 0.0]}, "log10_rate_per_site_per_second_if_it_were_the_only_reaction": {"r²SCAN+rVV10": [4.1, 1.8, -1.2], "rev-vdW-DF2": [3.0, -0.9, -3.5], "optB88-vdW": [4.1, 1.0, -1.9], "spread": [1.1, 2.7, 2.3]}}]}}, "on_the_layer_with_one_molecule_missing": {"the_layer_alone": {"room_above_the_roomiest_site_Å": 4.3, "work_function_eV": 5.35, "dipole_e_Å": -2.81}, "binding": {"doubts": ["Some of these results are doubtful; see the notes after them."], "value": {"quantity": "adsorption energy of the whole precursor, which is negative where it binds", "eV": {"r²SCAN+rVV10": -4.78, "optB88-vdW": -4.33, "rev-vdW-DF2": -4.08, "r²SCAN+rVV10 on a finer k-mesh": -4.8}, "agreement": "The slab's 3 methods with dispersion agree on the sign, and span 0.70 eV, or 15% of r²SCAN+rVV10's value."}, "held_by": "bonding of its Cl to the face's Ti and bonding of its Mo to the face's N", "shortest_distances_Å": {"its Cl to the face's Ti": 2.38}, "height_of_its_Mo_above_the_undisturbed_layer's_highest_heavy_atom_Å": -2.1, "bader_charge_of_the_bound_molecule_e": -1.18, "notes_on_the_results": {"doubts": ["The search moved inhibitors by up to 1.5 Å across the face, and the energies include that. No barrier to those moves was calculated, so the layer may block more than this shows."]}}, "reactions": [{"sort": "scission of its Mo–Cl bond", "equation": "MoCl₅ → MoCl₄* + Cl*", "outcome": "Its products didn't keep their bonds as DFT relaxed them."}, {"sort": "the reaction of a pose as DFT relaxed it", "equation": "MoCl₅ → its products* (Mo–Cl parted)", "outcome": "A pose that the learned potential had reached from the gas, with springs keeping the precursor whole, reacted as DFT relaxed it. No barrier before that pose was searched for.", "values": [{"quantity": "reaction energy with all the products on the surface, from the layer and the gas apart", "eV": {"r²SCAN+rVV10": -3.45, "optB88-vdW": -3.14, "rev-vdW-DF2": -2.79, "r²SCAN+rVV10 on a finer k-mesh": -3.45}, "agreement": "The slab's 3 methods with dispersion agree on the sign, and span 0.66 eV, or 19% of r²SCAN+rVV10's value."}], "notes": ["optB88-vdW's values are less sure, since the program warned of the products on the surface (density in vacuum).", "rev-vdW-DF2's values are less sure, since the program warned of the products on the surface (density in vacuum).", "r²SCAN+rVV10 on a finer k-mesh's values are less sure, since the program warned of the products on the surface (density in vacuum)."], "states": [{"state": "the products on the surface", "energy_eV": -3.45, "height_of_its_Mo_above_the_undisturbed_layer's_highest_heavy_atom_Å": 0.0, "bonded_neighbours_Å": {"Mo209": "N203 2.20, Cl211 2.25, Cl214 2.27, Cl213 2.30, Cl210 2.44, Cl212 2.91"}, "bader_charges_e": {"Mo209": 1.93}, "moments_muB": {"cell": 2.0, "Mo209": 1.58}, "work_function_eV": 5.97, "dipole_e_Å": -3.43}], "positions_Å": {"the products on the surface": "Ti121 0.00 0.03 12.43; Ti134 1.34 3.98 12.34; N203 -0.90 4.22 15.77; Mo209 0.28 2.59 16.65; Cl210 1.78 3.28 14.85; Cl211 0.86 4.07 18.23; Cl212 -0.09 0.38 14.79; Cl213 1.63 1.00 17.63; Cl214 -1.75 1.79 17.29"}}], "not_searched": ["No further reaction was searched, since in the learned potential the precursor reacts freely with the face itself."], "note_on_the_rates": "The bound precursor hardly leaves at these temperatures, so its metal is taken up however slowly it then reacts.", "rates": {"celsius": [250, 400, 550], "gas_pressure_Pa": 10, "log10_collisions_with_a_site_per_second": [4.1, 4.1, 4.0], "the_whole_molecule": {"vibrations": "estimated", "entropy_of_adsorption_J_per_mol_K_at_400_C_and_1_bar": -218, "desorption": {"log10_prefactor_per_second_at_400_C": 19.3, "arrhenius_activation_energy_eV_at_400_C": {"r²SCAN+rVV10": 4.7, "rev-vdW-DF2": 3.99, "optB88-vdW": 4.24}, "log10_rate_constant_per_second": {"r²SCAN+rVV10": [-26.0, -15.9, -9.5], "rev-vdW-DF2": [-19.2, -10.6, -5.2], "optB88-vdW": [-21.6, -12.5, -6.7], "spread": [6.8, 5.3, 4.3]}}, "log10_share_of_sites_taken_if_it_did_not_react": {"r²SCAN+rVV10": [0.0, 0.0, 0.0], "rev-vdW-DF2": [0.0, 0.0, 0.0], "optB88-vdW": [0.0, 0.0, 0.0], "spread": [0.0, 0.0, 0.0]}}, "reactions": [{"equation": "MoCl₅ → its products* (Mo–Cl parted)", "note": "No barrier was found on the path to its product. By r²SCAN+rVV10 at 250 °C its product mostly falls back, so its rate rests on the assumed further step, and would be higher if that is quicker.", "vibrations": "estimated", "log10_rate_of_first_reaching_its_product_per_site_per_second": {"r²SCAN+rVV10": [0.2, 3.1, 4.0], "rev-vdW-DF2": [0.6, 3.4, 4.0], "optB88-vdW": [1.6, 3.9, 4.0], "spread": [1.4, 0.8, 0.0]}, "log10_rate_per_site_per_second": {"r²SCAN+rVV10": [-12.8, -10.0, -8.2], "rev-vdW-DF2": [-12.4, -9.7, -7.9], "optB88-vdW": [-11.4, -8.9, -7.3], "spread": [1.4, 1.1, 0.9]}}]}}, "run_times": ["annealing of the layer with the learned potential PET-MAD and D3(BJ), 2 runs (208 to 216 atoms): 632 to 927 s each on 16 vCPUs (AMD EPYC).", "search for the precursor's poses on the layer with the learned potential PET-MAD and D3(BJ), 2 runs (214 to 222 atoms): 887 to 1,281 s each on 16 vCPUs (Intel Xeon).", "search for the precursor's reaction in the layer with the learned potential PET-MAD and D3(BJ), 2 runs (214 to 222 atoms): 2,814 to 3,439 s each on 16 vCPUs (AMD EPYC, Intel Xeon).", "r²SCAN+rVV10 relaxation of a molecule in the DFT code, with the learned potential PET-MAD choosing the steps (6 atoms): 102 s on 8 vCPUs (AMD EPYC).", "r²SCAN+rVV10 single point of a molecule in the DFT code, with a search for lower electronic states, 2 runs (6 atoms): 48 to 49 s each on 8 vCPUs (AMD EPYC).", "r²SCAN+rVV10 relaxation, with the learned potential PET-MAD choosing the steps, 6 runs (214 to 222 atoms): 526 to 2,421 s each on 32 vCPUs (AMD EPYC, Intel Xeon).", "r²SCAN+rVV10 single point, with a search for lower electronic states, 5 runs (214 to 222 atoms): 445 to 842 s each on 32 vCPUs (AMD EPYC, Intel Xeon).", "r²SCAN+rVV10 relaxation, with the learned potential PET-MAD choosing the steps, 2 runs (208 to 216 atoms): 98 to 400 s each on 16 vCPUs (AMD EPYC, Intel Xeon).", "r²SCAN+rVV10 single point, with a search for lower electronic states, 2 runs (208 to 216 atoms): 1,164 to 1,444 s each on 16 vCPUs (AMD EPYC, Intel Xeon).", "r²SCAN+rVV10 search for a saddle in the DFT code, with the learned potential PET-MAD choosing the steps, 2 runs (222 atoms): 3,029 to 7,173 s each on 32 vCPUs (AMD EPYC, Intel Xeon).", "anneals by molecular dynamics, and relaxations with a learned potential, and not DFT, 3 runs (214 to 222 atoms): 162 to 196 s each on one shared H100.", "rev-vdW-DF2 single point, with a search for lower electronic states, 2 runs (208 to 216 atoms): 374 to 806 s each on 16 vCPUs (AMD EPYC, Intel Xeon).", "optB88-vdW single point, with a search for lower electronic states, 2 runs (208 to 216 atoms): 743 to 1,511 s each on 16 vCPUs (Intel Xeon).", "r²SCAN+rVV10 single point, with a search for lower electronic states, 7 runs (208 to 222 atoms): 801 to 2,412 s each on 60 vCPUs (AMD EPYC, Intel Xeon).", "rev-vdW-DF2 single point of a molecule in the DFT code, with a search for lower electronic states (6 atoms): 35 s on 8 vCPUs (AMD EPYC).", "optB88-vdW single point of a molecule in the DFT code, with a search for lower electronic states (6 atoms): 52 s on 8 vCPUs (AMD EPYC).", "rev-vdW-DF2 single point, with a search for lower electronic states, 5 runs (214 to 222 atoms): 295 to 1,225 s each on 32 vCPUs (AMD EPYC, Intel Xeon).", "optB88-vdW single point, with a search for lower electronic states, 5 runs (214 to 222 atoms): 270 to 724 s each on 32 vCPUs (AMD EPYC, Intel Xeon)."]}